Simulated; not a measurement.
{"formula": "CsRbHfSe3", "space_group": "C2/c", "property": "orbital make-up of the electronic states", "method": {"name": "r²SCAN+rVV10, with Löwdin's projections of the states", "program": "our DFT code", "known_error": "In our tests on 61 crystals, our DFT code and VASP agreed within 0.05 eV on a centre and 1 point on a share nine times in ten, but another choice of orbitals often changes a share by 10 to 60% of itself, and typically moves a centre by 0.1 eV, or by 0.3 for an early metal's d and 0.7 for a metal's p."}, "notes": ["Our DFT code projects the states on free atoms' orbitals, made orthogonal by Löwdin's method, and our own script averages over energy, so counts and shares are approximate.", "A shell's centre is the mean energy of the middle 80% of its filled states, over all its element's atoms, and its marks are the means around their 10% and 90% points. Its count includes its share of the bonds, so a formally empty shell has one too.", "Energies are from the valence-band top, and states are counted down to −17 eV. A shell may have gaps between its marks, so its centre is a mean and needn't be a level. Weight in a distant band can pull a mark far out, and the centre too.", "The shares of the highest filled and the lowest empty state are means over any states that are degenerate with them. Those within 0.3 eV can differ, since a flatter band nearby can outweigh that state.", "The rest of the states lies in shells that aren't named, such as most elements' outer s, or in no orbital, as between the atoms. Most metals' empty p shells aren't projected on, so their neighbours' counts and shares take in part of that weight.", "The empty d shell of Cs isn't projected on, so the other atoms' shares take in part of that weight.", "These states are calculated without spin–orbit coupling, which would split Cs 5p, Hf 5d, Rb 4p and Se 4p.", "The remaining notes are on the crystal's structure and ground state.", "The gap in r²SCAN+rVV10 is typically 20 to 30% too narrow, by our tests."], "structure": {"cell": {"a": 7.708, "b": 16.079, "c": 7.102, "beta": 106.35}, "sites": [["Cs", "4e", 0, 0.2508, 0.25], ["Rb", "4e", 0, 0.599, 0.25], ["Hf", "4e", 0, 0.9559, 0.25], ["Se", "4e", 0, 0.8006, 0.25], ["Se", "8f", 0.2187, 0.0456, 0.5121]], "relaxed_in": "r²SCAN+rVV10", "starting_structure": "a calculated one from the Alexandria database"}, "values": {"filled_shells": {"Cs 5p": {"electrons_per_atom": 6.0, "centre_eV": -8.33, "lower_mark_eV": -8.5, "upper_mark_eV": -8.2}, "Rb 4p": {"electrons_per_atom": 6.0, "centre_eV": -10.65, "lower_mark_eV": -11.1, "upper_mark_eV": -10.5}, "Hf 5d": {"electrons_per_atom": 2.7, "centre_eV": null, "lower_mark_eV": null, "upper_mark_eV": -1.2}, "Se 4p": {"electrons_per_atom": 4.9, "centre_eV": -1.75, "lower_mark_eV": -3.2, "upper_mark_eV": -0.5}}, "shares_within_0.3_eV_of_the_valence_band_top_percent": {"Se 4p": 93, "Hf 5d": 2, "the rest": 5}, "shares_within_0.3_eV_of_the_conduction_band_bottom_percent": {"Hf 5d": 72, "Se 4p": 14, "the rest": 14}, "shares_of_the_highest_filled_state_percent": {"Se 4p": 97, "the rest": 3}, "shares_of_the_lowest_empty_state_percent": {"Hf 5d": 68, "Se 4p": 15, "the rest": 17}}, "ground_state": {"method": "r²SCAN+rVV10", "program": "our DFT code", "energy_above_hull_meV_per_atom": 36, "magnetic_order": "none"}, "notes_on_the_results": {"notes": ["Part of Hf 5d lies far down, among the s bands, which pull its lower mark down to −9.5 eV, and can pull its centre too, which comes out at −2.71 eV, so neither is given as a value.", "The highest energy at which Cs 5p holds most of the states is −8.13 eV, and the next band begins 4.25 eV above that. The highest energy at which Rb 4p holds most of the states is −10.43 eV, and the next band begins 1.75 eV above that."]}, "run_times": {"this_property": ["Our DFT code, r²SCAN+rVV10 single point with density of states (12 atoms, 4×4×4 k-mesh, 648-point k-mesh for the density of states): 78 s on 16 vCPUs (Intel Xeon)."]}}